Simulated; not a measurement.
{"formula": "InGaP2", "space_group": "R3m", "property": "point defect", "of": {"defect": "Mg on In's site"}, "method": {"name": "HSE06 supercell at one k-point, with the atoms held where r²SCAN left them after a search in PBEsol, and corrected for its size", "program": "VASP 6.6.1, with our DFT code for the band gap and the permittivities, and pydefect 0.10.1 for the correction", "known_error": "Only two deep acceptors' levels were checked, which were 0.06 and 0.13 eV deeper than measured."}, "notes": ["Charges from +1 to −1 were calculated, in a supercell of 48 atoms whose images lie 10.6 Å apart. There, at one mean-value k-point, away from Γ, VASP relaxed eight defect structures with PBEsol, and then, with r²SCAN, the best at each charge that the defect held. A relaxation stops, often at its first step in the second functional, once it is predicted to gain under 4 meV more in the first or 8 meV in the second, and that gain is counted. One that runs out of steps may have up to 50 meV left. The size correction (after Kumagai and Oba) uses a static permittivity of 12.2 to 12.4 by axis.", "Only the nearest neighbours are listed, so longer bonds may be left out.", "A shallow level's depth isn't the hybrid's own, since the model takes its mass and permittivity from the study in r²SCAN."], "caution": "Some of these results are doubtful; see the notes after them.", "values": {"host_band_gap_eV": 1.49, "stable_charges": [0, -1], "transition_levels": [{"charges": "0/-1", "above_valence_band_eV": 0.04, "below_conduction_band_eV": 1.45, "kind": "shallow acceptor"}]}, "structure": {"cell": {"a": 4.014, "c": 19.761}, "sites": [["In", "3a", 0, 0, 0], ["Ga", "3a", 0, 0, 0.4997], ["P", "3a", 0, 0, 0.1293], ["P", "3a", 0, 0, 0.6187]], "relaxed_in": "r²SCAN", "starting_structure": "a calculated one from the Materials Project"}, "ground_state": {"method": "r²SCAN", "program": "our DFT code", "energy_above_hull_meV_per_atom": 42, "magnetic_order": "none"}, "notes_on_the_results": {"notes": ["VASP then ran HSE06 on two of the defect's structures and on the perfect cell, with the atoms held. Those are the states that were stable in r²SCAN or might become so, and the hybrid hasn't tested any other charge. The valence-band top is the perfect cell's highest level, moved by r²SCAN's step from its k-point to the true top, and the gap of 1.5 eV is HSE06's by our DFT code.", "As the Fermi level rises through the gap, the defect's charge goes from 0 to −1. (0/−1) is shallow: no deeper state of its hole was found, and a hydrogen-like model with a calculated band mass of 0.44 free-electron masses binds it by roughly 0.039 eV. No positive state was found to be stable in the gap.", "Counting from the valence-band top, the study from r²SCAN's energies, in the same gap, has (0/−1) shallow, about 0.039 eV from the valence-band top by a hydrogen-like model.", "At a charge of −1, it has 4 P at 2.46 to 2.51 Å, where In had 4 P at 2.50 to 2.55 Å.", "In HSE06 some of the charge is in a band at a charge of 0, so that state is left out.", "These further numbers aren't settled. A state at a charge of 0 isn't counted, since some of the charge is in a band. If it is counted, then by HSE06's own states, at 0 and −1, (0/−1) lies 0.10 eV above the valence-band top. The energy of so spread a hole depends on the cell. At its one k-point, the perfect crystal's highest filled level lies 0.21 eV below the valence-band top, and the hole gains up to 0.12 eV by exchange with itself.", "The remaining notes are on the crystal's structure and ground state.", "Another structure of this formula, one from Alexandria in space group I-42d, lies 30 meV per atom below the crystal.", "At its size, the gap in r²SCAN is typically 20 to 40% too narrow, by our tests, and can be under half the real one."]}, "run_times": {"this_property": ["Our DFT code, r²SCAN single point (4 atoms, 108 k-points): 6 s on 4 vCPUs (AMD EPYC).", "Our DFT code, HSE06 single point with band energies (4 atoms, 196 k-points, bands at 1 k-point): 26 s on 16 vCPUs (AMD EPYC).", "Our DFT code, r²SCAN single point with band energies (4 atoms, 196 k-points, bands at 4 k-points): 5 s on 4 vCPUs (AMD EPYC).", "Our DFT code, r²SCAN DFPT Γ-point phonons, permittivity and Born charges with their ground state (4 atoms, 256 k-points, 864-point k-mesh for the density and further k-points of its own for the field's response): 25 s on 16 vCPUs (AMD EPYC).", "pydefect, finite-size charge corrections, 8 runs: 2 to 3 s each on 4 vCPUs, summing to 19 s.", "Its runs, timed or not, include those on the perfect crystal, and the semilocal search for the defect's structures."]}}